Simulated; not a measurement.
{"formula": "MgAuBi", "space_group": "F-43m", "property": "optical response and colour of a metal", "method": {"name": "r²SCAN+rVV10", "program": "dft", "known_error": "In our tests on 21 metals, its reflectance near 633 nm missed the measured one by 4 percentage points in the median, but by 19 to 28 in copper, TiN and AuAl₂, and in an earlier test by 38 in VN."}, "notes": ["The spectrum is that of independent particles, without local fields or spin–orbit coupling. The free electrons' damping isn't calculated, but taken as 0.1 eV. The transitions between bands are smeared by 0.1 eV, and their lifetimes, which would smooth peaks and dips, are left out.", "A reflectance is a flat surface's at normal incidence, and the colour is that of its mirror reflection in daylight. They and ε are means over polarisations. The film is free-standing and has that mean ε, and the sunlight is AM1.5G. The sphere is far smaller than the wavelength, and a value for a range is a mean over photon energy. The dip is the lowest clear local minimum from 390 to 750 nm, and its place is only rough.", "r²SCAN+rVV10 puts the filled d bands of Au too high, so any transitions from them begin too low, in a true metal by some tenths of an eV.", "The lowest plasmon is taken as the first energy at which ε₁ rises through zero with an ε₂ under 2, or under 5 if that zero is sharp. The strongest peak of energy loss can lie far higher. Over 8 eV ε₁ often grazes zero, so the plasmon can be many eV wide, and another zero could have counted. Its energy hasn't been tested against measurement."], "values": {"unscreened_plasma_energy_of_free_electrons_eV": 4.18, "lowest_plasmon_eV": 12.07, "interband_onset_eV": null, "reflectance_percent": {"450 nm": 53, "550 nm": 46, "633 nm": 43, "650 nm": 43}, "permittivity_at_633_nm": {"ε1": 10, "ε2": 15}, "dip_in_reflectance": {"wavelength_nm": 700, "reflectance_percent": 42}, "interband_ε2": {"0.5 eV": 17, "0.75 eV": 16, "1 eV": 15, "1.25 eV": 15, "1.5 eV": 15, "2 eV": 15, "3 eV": 26, "5 eV": 6.2}, "colour_CIELAB": {"L*": 74, "a*": 0, "b*": -7, "C*": 7}, "sunlight_absorbed_by_an_opaque_piece_percent": 50, "daylight_through_a_10_nm_film_percent": 25, "absorption_of_a_small_sphere_in_water_um2_per_um3": {"400 to 700 nm": 9.4, "700 to 1350 nm": 6.9}, "mean_interband_ε2_from_800_to_2500_nm": 15}, "structure": {"cell": {"a": 6.615}, "sites": [["Mg", "4a", 0, 0, 0], ["Au", "4c", 0.25, 0.25, 0.25], ["Bi", "4b", 0.5, 0.5, 0.5]], "relaxed_in": "r²SCAN+rVV10", "starting_structure": "a calculated one from the Alexandria database"}, "ground_state": {"method": "r²SCAN+rVV10", "program": "dft", "energy_above_hull_meV_per_atom": 62, "magnetic_order": "none"}, "notes_on_the_results": {"notes": ["The mean ε₁ first rises through zero at 0.98 eV, but with an ε₂ of 17 that is too damped to count as a plasmon. The lowest zero that is sharp, or has little loss, is the plasmon at 12.07 eV.", "Up to 8 eV, the mean ε₂ of the transitions between bands has a local peak of 26 at 2.9 eV. It is already over 1 at 0.3 eV, the lowest energy that is looked at, so no onset is given. A clear window, in which it stays under 1 just above the plasmon, is looked for only where the plasmon lies under 5 eV.", "The absorption of a small sphere of it in water has no strong, clear peak between 0.5 and 5 eV, but rises to 78 μm² per μm³ by 5 eV. The sphere's plasmon needs ε₁ near −3.5 and a small ε₂.", "The remaining notes are on the crystal's structure and ground state.", "Spin–orbit coupling takes the ground state's density of states at the Fermi level from 0.19 to 0.14 per eV per atom."]}, "run_times": {"this_property": ["r²SCAN+rVV10 single point with independent-particle optics (3 atoms, 9×9×9 k-mesh, 44 bands, k·p interpolation between the k-points): 10 s on 4 vCPUs (AMD EPYC)."]}}